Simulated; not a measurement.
{"formula": "CuS", "space_group": "P6_3/mmc", "property": "relaxed structure and ground state", "method": {"name": "r²SCAN+D3", "program": "dft", "in_general": "The crystal is relaxed with density functional theory in a plane-wave PAW code, using r²SCAN+D3, with spin. That is r²SCAN, a meta-GGA functional, with the D3(BJ) correction for dispersion forces. DFT starts from a learned potential's guess (PET-MAD or PET-OMat) where that lies near the starting structure, and from the starting structure too where the guess goes far. A few collinear magnetic orders are tried wherever a moment survives, and the relaxation keeps the starting symmetry unless such an order lowers it. All this is at 0 K, for perfectly ordered crystals, without zero-point energy, spin–orbit coupling or a Hubbard U. D3 adds an attraction between pairs of atoms, whose strength goes by their elements and their numbers of neighbours. It is used with Becke–Johnson damping and without its three-body term. D4 has one, but its pair terms differ too, since they depend on charges and have other fitted numbers. In the binding between layers, chains or molecules, that difference outweighed the triples in about half of 38 crystals that we compared. For some elements the pairs' strength can change abruptly with the number of neighbours, which put steps of up to 75 meV per atom in the energies of their measured crystals as we scaled the cells. Such steps turned up with Cr, Mn, Fe, Co, Ni, Ge, Mo, Tc, Ru, Pd, In, Sn, W, Re, Tl and Pb, though seldom with some of them."}, "values": {"volume_Å3_per_atom": 16.45, "density_g_per_cm3": 4.83, "formation_energy_eV_per_atom": -0.269, "band_gap_eV": 0.0, "magnetic_order": "none"}, "structure": {"cell": {"a": 3.749, "c": 16.217}, "sites": [["Cu", "2c", "1/3", "2/3", 0.25], ["Cu", "4f", "1/3", "2/3", 0.6071], ["S", "2d", "1/3", "2/3", 0.75], ["S", "4e", 0, 0, 0.0645]], "relaxed_in": "r²SCAN+D3", "starting_structure": "a measured one from the Crystallography Open Database", "before_relaxation": {"space_group": "P6_3/mmc", "cell": {"a": 3.796, "c": 16.382}, "sites": [["Cu", "2c", "1/3", "2/3", 0.25], ["Cu", "4f", "1/3", "2/3", 0.6072], ["S", "2d", "1/3", "2/3", 0.75], ["S", "4e", 0, 0, 0.0637]]}}, "measured": ["Measured at an unlisted temperature: a = 3.796 Å and c = 16.382 Å (Ohmasa et al., Mineralogical Journal, 1977; COD 9009723). The relaxed volume is 3.4% smaller. In the measured cell, the relaxed fractional coordinates put every atom within 0.02 Å of its measured place."], "notes_on_the_results": {"notes": ["Relaxed CuS: space group P6_3/mmc, 12 atoms in the primitive cell, 16.45 Å³ per atom, 4.83 g/cm³", "Neighbours: Cu1 has 3 S at 2.16 Å [CuS₃ trigonal plane]. Cu2 has 4 S (3 at 2.27 and 1 at 2.32 Å) [CuS₄ tetrahedron]. S1 has 5 Cu (3 at 2.16 and 2 at 2.32 Å). S2 has 1 S at 2.09 Å and 3 Cu at 2.27 Å. The shortest Cu–Cu distance is 3.17 Å.", "Formation energy: −0.269 eV per atom, from fcc Cu (space group Fm-3m) and orthorhombic S₈ (space group Fddd).", "Magnetism: no moments. No lower state came from starting with parallel spins.", "Band gap (r²SCAN+D3): none, so it is a metal. Its electrons could fill whole bands, but these overlap the next by at least 1.79 eV. The density of states at the Fermi level, averaged over about 0.1 eV, is 0.27 per eV per atom."]}, "run_times": {"this_calculation": ["r²SCAN+D3 single point, 5 runs (12 atoms): from 10 s (300 k-points, light settings) to 28 s (72 k-points, spin-polarised) on 4 vCPUs, summing to 97 s.", "r²SCAN+D3 relaxation (12 atoms, 300 k-points, 7 steps): 15 s on 16 vCPUs (AMD EPYC).", "r²SCAN+D3 single point with band energies (12 atoms, 363 k-points, bands at 108 k-points): 6 s on 16 vCPUs (AMD EPYC).", "s-dftd3, D3 dispersion energies at several volumes (12 atoms): 1 s on 4 vCPUs (AMD EPYC).", "Together these used 12 vCPU-minutes."]}}